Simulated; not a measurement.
{"conductor": "Mo (bcc)", "boundary": "Σ61 (954)[-111] symmetric tilt boundary", "disorientation_deg": 52.7, "series": ["The resistance of grain boundaries in Mo (bcc): symmetric tilt about [-111]", "The resistance of the Σ61 (954)[-111] symmetric tilt boundary in cubic conductors"], "method": "Landauer transmission at zero bias between two semi-infinite perfect crystals, from plane-wave PAW DFT in our DFT code, in r²SCAN, PBEsol and LAK (the meta-GGA of Lebeda, Aschebrock and Kümmel), all on one structure. The junction's potential comes from a slab of 207 atoms, with about 15 Å or more of each crystal, k-points that span 38 Å or more, a Gaussian smearing of 0.1 eV and no search for lower electronic states. In r²SCAN and PBEsol the program then solved that slab again with Fermi–Dirac occupations at 300 K, on k-points that it chose for an error of 1% in the resistance (240 inequivalent ones in r²SCAN, where the table of runs counts the first run's). Each crystal's potential comes from a bulk run of its own. The plane waves fade out smoothly around 450 eV in r²SCAN, 300 eV in PBEsol and 570 eV in LAK. The conductance per area, G, is averaged over the electrons' energies at 300 K, with the atoms at rest, and is summed over 553 inequivalent k-points in r²SCAN, which the program refined. With G₁ and G₂ the perfect crystals' ballistic conductances, the specific resistance is 1/G − (1/G₁ + 1/G₂)/2, a formula that takes the arriving electrons' directions to be randomised. 1 fΩ m² is 10⁻¹⁵ Ω m². In LAK we left out the program's second self-consistent run, at 300 K and on refined k-points.", "structure_found_by": "The clean boundary is flat, ordered and at 0 K. 3,700 trials on interatomic potentials, ranked by the learned potential PET-MAD, proposed its forms. r²SCAN relaxed the best in a periodic bicrystal, whose boundaries are about 17 Å apart, and this is the lowest that ended soundly, or the simplest that ties with it. It was then set between two perfect crystals at r²SCAN's lattice, which were held at the offset of that bicrystal's grains, and r²SCAN relaxed the 29 Å between them again, in a slab with about 7 Å or more of each.", "tests": "On 15 ordered grain boundaries in 11 conductors, 25 Å of each crystal in the slab changed the resistance by at most 0.5%. Relaxing a region about 10 Å thicker around each of those boundaries changed its resistance by at most 2%. As a second code, SIESTA with TBtrans repeated 200 of our smaller ordered boundaries in PBEsol, on the same structures and by the same formula. Of those, 95 had a guest, and 183 were drawn at random. It gave no result on 2 more. Our DFT code's whole resistance differed from SIESTA's by a median 1.3%, and by at most 20%.", "lab_check": "This method missed its lab check. As a share of what measured polycrystals show for each boundary crossed, which is itself uncertain by up to twofold, the median resistance of clean coincidence boundaries was about 90% in Al, 20% in Cu and 20% in Ni. Against less certain measurements it was about 50% in Au and 80% in Mo. Aluminium's coherent twin resisted 9 times as much as in its one measurement, in each of two programs. Earlier studies by this method missed too, as real boundaries in bulk metals resisted more than the calculated ones.", "doubts": ["Some of these results are doubtful; see the notes after them."], "results": {"r²SCAN": {"specific_resistance_fOhm_m2": 0.715, "conductance_per_fOhm_m2": 0.6444, "perfect_crystal's_ballistic_conductance_per_fOhm_m2": 1.19, "percent_of_channels_reflected": 46.1, "program's_estimate_of_the_k_sum's_error_in_the_conductance_percent": 0.8}, "PBEsol": {"specific_resistance_fOhm_m2": 0.693, "conductance_per_fOhm_m2": 0.6665, "perfect_crystal's_ballistic_conductance_per_fOhm_m2": 1.24, "percent_of_channels_reflected": 46.2, "program's_estimate_of_the_k_sum's_error_in_the_conductance_percent": 0.8}, "LAK": {"specific_resistance_fOhm_m2": 0.75, "conductance_per_fOhm_m2": 0.6176, "perfect_crystal's_ballistic_conductance_per_fOhm_m2": 1.15, "percent_of_channels_reflected": 46.3, "program's_estimate_of_the_k_sum's_error_in_the_conductance_percent": 0.8}}, "range_across_methods_as_percent_of_their_mean": 7.9, "resistivity_that_one_such_boundary_across_a_line_every_10_nm_would_add_uOhm_cm": {"r²SCAN": 7.15, "PBEsol": 6.93, "LAK": 7.5}, "copper_calculated_likewise": {"boundary": "Σ5 (210)[001] symmetric tilt boundary", "specific_resistance_fOhm_m2": {"r²SCAN": 0.142, "PBEsol": 0.14, "LAK": 0.146}, "this_boundary's_over_that": {"r²SCAN": 5.0, "PBEsol": 4.9, "LAK": 5.1}}, "the_boundary": {"about": "In r²SCAN, for the clean boundary in the periodic bicrystal. A bond joins atoms within 3.8 Å. An atom is disturbed if its neighbours lie, as a root mean square, over a tenth of the shortest bond from their places in either grain.", "lattice_constants_A": [3.151, 3.151, 3.151], "energy_J_m2": 1.508, "excess_volume_A3_per_A2": 0.15, "repeat's_area_A2": 54.8, "the_boundary's_plane_is": "no mirror or glide plane", "disturbed_atoms_per_nm2": 27.4, "net_bonds_missing_per_nm2": 3.6, "shortest_distances_A": {"bicrystal": {"Mo–Mo": 2.49}, "bulk": {"Mo–Mo": 2.73}}}, "its_electrons": {"method": "r²SCAN", "percent_reflected_at_0.15_eV_below_the_Fermi_level_at_it_and_0.15_eV_above": [45, 46, 46], "least_and_most_Bader_charge_e": {"between_the_crystals": {"Mo": [-0.09, 0.05]}, "in_the_lower_crystal": {"Mo": 0.01}}}, "structure": {"repeat_in_the_plane_A": [[2.7287, 0.0, 0.0], [-0.9096, 20.0926, 0.0]], "lower_crystal": {"fills_the_heights_below_A": 2.554, "vectors_A": [[2.7287, 0.0, 0.0], [-0.9096, 20.0926, 0.0], [0.0, -4.4467, 0.2853]], "atoms_A": [["Mo", -0.049, 2.319, 8.687]]}, "atoms_between_A": [["Mo", 0.862, 15.326, 2.708], ["Mo", 0.863, 10.891, 2.988], ["Mo", 0.861, 6.446, 3.253], ["Mo", 0.863, 1.982, 3.533], ["Mo", -0.056, 17.62, 3.843], ["Mo", -0.059, 13.193, 4.138], ["Mo", -0.052, 8.759, 4.404], ["Mo", -0.045, 4.298, 4.661], ["Mo", 1.768, 19.916, 4.964], ["Mo", 1.753, 15.483, 5.289], ["Mo", 1.758, 11.069, 5.565], ["Mo", 1.774, 6.624, 5.807], ["Mo", 1.782, 2.138, 6.073], ["Mo", 0.851, 17.765, 6.426], ["Mo", 0.842, 13.363, 6.736], ["Mo", 0.857, 8.946, 6.974], ["Mo", 0.875, 4.471, 7.195], ["Mo", 0.866, -0.032, 7.519], ["Mo", -0.066, 15.64, 7.9], ["Mo", -0.06, 11.25, 8.16], ["Mo", -0.044, 6.806, 8.351], ["Mo", -0.033, 2.299, 8.589], ["Mo", 1.759, 17.91, 9.025], ["Mo", 1.755, 13.534, 9.358], ["Mo", 1.769, 9.125, 9.547], ["Mo", 1.784, 4.648, 9.707], ["Mo", 1.776, 0.117, 10.04], ["Mo", 0.846, 15.797, 10.534], ["Mo", 0.857, 11.422, 10.771], ["Mo", 0.865, 6.981, 10.896], ["Mo", 0.87, 2.473, 11.076], ["Mo", -0.059, 18.047, 11.652], ["Mo", -0.047, 13.701, 12.002], ["Mo", -0.041, 9.284, 12.13], ["Mo", -0.036, 4.823, 12.221], ["Mo", 2.677, 0.282, 12.511], ["Mo", 1.789, 15.966, 13.211], ["Mo", 1.794, 11.561, 13.383], ["Mo", 1.786, 7.115, 13.442], ["Mo", 1.773, 2.661, 13.534], ["Mo", 0.897, 18.201, 14.374], ["Mo", 0.889, 13.836, 14.653], ["Mo", 0.873, 9.377, 14.708], ["Mo", 0.85, 4.932, 14.735], ["Mo", 0.826, 0.486, 14.876], ["Mo", 0.049, 16.097, 15.935], ["Mo", -0.014, 11.624, 15.966], ["Mo", -0.04, 7.163, 15.972], ["Mo", -0.091, 2.75, 15.985], ["Mo", 1.805, 0.439, 17.175], ["Mo", 1.788, 4.93, 17.303], ["Mo", 1.816, 9.369, 17.322], ["Mo", 1.844, 13.855, 17.349], ["Mo", 1.907, 18.095, 17.669], ["Mo", 0.111, 2.609, 18.571], ["Mo", 0.059, 7.088, 18.665], ["Mo", 0.056, 11.542, 18.713], ["Mo", 0.062, 15.925, 18.882], ["Mo", 0.962, 0.236, 19.557], ["Mo", 0.971, 4.782, 19.852], ["Mo", 0.948, 9.253, 19.942], ["Mo", 0.938, 13.671, 20.072], ["Mo", 0.951, 18.017, 20.415], ["Mo", 1.915, 2.441, 21.002], ["Mo", 1.886, 6.945, 21.18], ["Mo", 1.866, 11.39, 21.301], ["Mo", 1.854, 15.766, 21.546], ["Mo", 0.07, 0.087, 22.024], ["Mo", 0.075, 4.615, 22.361], ["Mo", 0.045, 9.094, 22.518], ["Mo", 0.026, 13.501, 22.71], ["Mo", 0.039, 17.881, 23.046], ["Mo", 0.984, 2.267, 23.488], ["Mo", 0.967, 6.774, 23.722], ["Mo", 0.942, 11.218, 23.906], ["Mo", 0.936, 15.611, 24.167], ["Mo", 1.88, -0.061, 24.554], ["Mo", 1.891, 4.441, 24.882], ["Mo", 1.863, 8.916, 25.094], ["Mo", 1.847, 13.335, 25.326], ["Mo", 1.86, 17.738, 25.639], ["Mo", 0.071, 2.11, 26.003], ["Mo", 0.058, 6.595, 26.268], ["Mo", 0.034, 11.042, 26.499], ["Mo", 0.031, 15.453, 26.771], ["Mo", 0.056, 19.887, 27.106], ["Mo", 0.973, 4.27, 27.417], ["Mo", 0.954, 8.736, 27.666], ["Mo", 0.941, 13.166, 27.927], ["Mo", 0.952, 17.587, 28.222], ["Mo", 1.877, 1.948, 28.544], ["Mo", 1.872, 6.421, 28.822], ["Mo", 1.855, 10.868, 29.083], ["Mo", 1.854, 15.295, 29.362], ["Mo", -0.858, 19.73, 29.665], ["Mo", 0.058, 4.103, 29.962], ["Mo", 0.047, 8.559, 30.232], ["Mo", 0.039, 13.0, 30.509], ["Mo", 0.046, 17.435, 30.797], ["Mo", 0.971, 1.792, 31.091], ["Mo", 0.969, 6.25, 31.374]], "upper_crystal": {"fills_the_heights_above_A": 31.511, "vectors_A": [[-2.7287, 0.0, 0.0], [0.9096, -20.0926, 0.0], [0.0, 4.4467, 0.2853]], "atoms_A": [["Mo", 1.868, 17.774, 25.663]]}}, "notes_on_the_results": {"doubts": ["In the transmission's longer slab r²SCAN leaves a force of 0.11 eV/Å on a relaxed atom."]}, "run_times": ["r²SCAN relaxation between two leads, in our DFT code (151 atoms): 36 s on one H200.", "r²SCAN transmission in our DFT code (207 atoms): 5,106 s on one H200.", "PBEsol transmission in our DFT code (207 atoms): 2,312 s on one H200.", "LAK transmission in our DFT code, 2 runs (207 atoms): 363 to 459 s each on one H200."]}